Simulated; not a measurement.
{"material": "amorphous Si₅₆Ge₂₄Al₂₀ oxide", "nominal_atomic_percent": {"Al": 6.9, "Ge": 8.28, "O": 65.52, "Si": 19.31}, "how_its_cells_were_made": "The learned potential PET-MAD-S 1.6 cooled 6 melts of about 100 atoms (starting temperature 3800 to 4400 K) at 84 to 97 K/ps, with its pressure corrected to DFT's, to 45% of their starting temperature, and then to 300 K in a few ps. VASP, in r²SCAN+rVV10 without spin, then relaxed each glass's atoms and volume at 0 K. Springs kept the hot anions from pairing. So fast a quench leaves more disorder than a real glass has, and the composition may really crystallise or unmix.", "cell": "Number 6 of 6. One cell's values scatter about the glass's.", "atoms_in_the_cell": {"Al": 8, "Ge": 8, "O": 66, "Si": 19}, "structure": {"method": "A learned potential's quench, last relaxed in r²SCAN+rVV10 by our DFT code.", "cubic_cell_side_angstrom": 11.494, "positions_angstrom": {"Al": [[10.49, 7.95, 8.88], [4.89, 5.8, 6.32], [3.38, 8.64, 5.66], [0.29, 7.94, 2.13], [9.72, 10.18, 1.36], [5.66, 0.68, 11.45], [5.0, 4.67, 9.28], [3.95, 11.34, 6.09]], "Ge": [[7.58, 0.59, 2.37], [4.68, 2.18, 1.85], [5.03, 8.67, 7.9], [6.7, 10.9, 5.03], [7.64, 6.5, 2.39], [4.31, 7.29, 10.53], [9.65, 7.48, 5.04], [4.39, 6.45, 3.31]], "O": [[9.93, 9.19, 5.02], [4.54, 2.02, 0.16], [3.33, 5.98, 2.04], [4.39, 8.34, 0.42], [6.21, 3.59, 8.74], [6.68, 8.93, 8.38], [3.72, 4.18, 10.31], [10.1, 8.33, 1.46], [4.1, 9.83, 6.97], [8.99, 9.39, 11.07], [1.03, 8.35, 0.61], [3.98, 8.43, 9.22], [8.04, 2.23, 1.94], [9.67, 0.25, 9.88], [8.11, 10.85, 1.34], [5.53, 0.44, 5.74], [5.66, 3.52, 2.4], [4.89, 10.73, 11.07], [7.39, 3.14, 4.27], [2.7, 2.73, 5.15], [8.98, 4.69, 5.55], [3.89, 8.13, 3.87], [5.83, 0.71, 1.89], [11.07, 10.59, 0.13], [3.4, 10.31, 4.68], [0.7, 1.85, 3.7], [1.65, 4.62, 0.49], [7.16, 0.92, 10.72], [0.52, 9.07, 3.43], [7.82, 0.31, 4.07], [7.66, 11.45, 8.33], [10.23, 10.83, 2.85], [0.46, 2.0, 6.32], [11.18, 6.66, 5.13], [3.96, 5.16, 7.75], [7.95, 7.12, 0.77], [0.66, 6.3, 2.35], [1.56, 5.49, 6.62], [2.75, 6.6, 10.79], [1.54, 5.04, 9.22], [5.54, 6.23, 9.93], [5.85, 9.89, 3.81], [4.25, 5.52, 4.73], [9.32, 9.41, 8.54], [5.97, 6.83, 2.69], [11.32, 11.31, 5.09], [11.48, 9.35, 9.72], [8.57, 2.44, 9.16], [3.75, 10.17, 2.0], [2.35, 3.15, 7.7], [9.79, 2.16, 4.92], [2.36, 10.24, 11.15], [1.85, 8.02, 6.01], [2.74, 0.73, 6.84], [8.66, 7.17, 3.62], [1.85, 4.09, 3.05], [9.91, 7.14, 10.33], [8.43, 4.9, 8.1], [8.73, 7.11, 6.5], [11.41, 7.29, 7.67], [6.57, 5.55, 6.41], [7.84, 2.69, 6.76], [3.25, 1.85, 2.76], [7.61, 9.95, 6.21], [7.98, 4.81, 2.24], [4.68, 7.56, 6.53]], "Si": [[7.85, 9.94, 7.82], [8.15, 5.59, 6.65], [2.11, 2.64, 3.64], [0.89, 9.62, 11.21], [1.82, 5.28, 1.97], [7.27, 3.44, 2.7], [8.57, 3.11, 5.37], [7.71, 3.43, 8.22], [10.93, 10.09, 4.08], [2.4, 5.03, 10.61], [2.31, 4.74, 7.83], [3.83, 9.87, 0.37], [4.28, 9.71, 3.43], [2.06, 2.12, 6.52], [0.76, 6.9, 6.36], [9.24, 7.82, 0.12], [10.06, 10.23, 10.12], [11.25, 1.44, 4.98], [8.21, 0.92, 9.55]]}}, "density": {"method": "The volume that VASP's r²SCAN+rVV10 gave after the learned potential's quench.", "known_error": "It was 4% from the measured density (root mean square) in 45 oxide glasses and dense films.", "g_per_cm3": 2.61}, "thermal_conductivity": {"method": "Calculated by the harmonic theory of Allen and Feldman, in r²SCAN+rVV10 without spin, by our plane-wave PAW DFT code. That relaxed the cell's atoms again at its volume, to 0.003 eV/Å, and found its force constants by perturbation theory, at 500 eV and Γ. They were interpolated to 4×4×4 wavevectors, with the long-ranged forces of the Born charges. A mode's diffusivity sums its couplings to the others by the heat flux, and we gave that sum's delta function a Gaussian's standard deviation of 1.4 meV, which is four spacings of the lower half of the modes. The modes have Bose–Einstein statistics, and the structure is frozen at every temperature. Anharmonicity, the long free paths of sound waves, any electrons' heat and a film's interfaces are left out.", "known_error": "It usually reads low, and it failed its check on films. For about 55 bulk oxide glasses at room temperature, it gave a median 0.8 of the measured value, and 0.65 to 1.1 for eight in ten. About a quarter of those were measured as diffusivities, which we multiplied by our own heat capacities. For 19 oxide and nitride films the median was 0.8 too, but that range was 0.5 to 1.6, and it predicted the changes between one laboratory's films no better than assuming none. In–Zn and In–Ga–Zn oxides read 0.45 to 0.75, and no oxide of Hf or Zr could be checked. Other temperatures are nearly unchecked, and the cold values can be much lower still, as Si₃N₄'s was at 100 K.", "at_300_k_w_per_m_k": 0.728, "along_x_y_and_z_at_300_k_w_per_m_k": [0.757, 0.703, 0.724], "by_temperature_w_per_m_k": {"100 K": 0.397, "150 K": 0.527, "200 K": 0.616, "250 K": 0.68, "300 K": 0.728, "400 K": 0.794, "500 K": 0.835, "600 K": 0.862}}, "dielectric_response": {"method": "Perturbation theory in r²SCAN+rVV10 by our DFT code, on a shifted 2×2×2 mesh, with the ions' part from the harmonic modes at Γ. One soft mode can dominate that part in a cell.", "known_error": "These weren't themselves checked against measurements. In 356 oxide cells both constants were a median 2% above those of a method in VASP, whose static constant erred by about 25% against measured oxides. That one was 1.6 to 1.8 times too high for five of nine films with much La or Zr, and only 0.4 to 0.6 of the four highest measured constants, those of Nb₂O₅, SrTa₂O₆, LaLuO₃ and a bismuth borate.", "electronic_dielectric_constant": 2.28, "static_dielectric_constant": 4.45, "mean_born_charges_e": {"Al": 2.59, "Ge": 3.11, "O": -1.6, "Si": 3.16}}, "run_times": ["r²SCAN+rVV10 relaxation, perturbation theory with a field and Allen–Feldman sums in our DFT code (101 atoms): 487 s on 16 vCPUs (AMD EPYC)."]}